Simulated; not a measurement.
{"formula": "Sr3Ca", "space_group": "C2/m", "property": "relaxed structure and formation energy", "method": {"name": "r²SCAN", "program": "dft", "known_error": "On alloys and other crystals with few anions or none in our tests, it missed measured formation enthalpies by 0.05 eV per atom and volumes by 1.5% on average. Its competing phases and elements may have used any of our builds. Put on one zero, their energies agreed within 0.13 meV per atom in nine of ten, but about one magnetic run in fifty ended in another state."}, "notes": ["A learned potential took the relaxation's first steps, and DFT finished it. No distortion of lower symmetry was looked for, except any that an order of spins or orbitals brings, so the crystal may be unstable against one.", "The hull is built from a list of measured and predicted phases of these elements, in the same method. Most of those were relaxed by a learned potential and then loosely by DFT, which in a few left the potential's cell as it was.", "The states at the Fermi level are averaged over about 0.1 eV.", "A label such as Sr1 counts that element's sites, in the structure's order.", "The formation energy is relative to fcc Sr (ferromagnetic in r²SCAN, unlike the real metal; the moments lower that metal by about 8 meV per Sr atom) and fcc Ca."], "caution": "Some of these results are doubtful; see the notes after them.", "values": {"formation_energy_eV_per_atom": 0.013, "energy_above_hull_meV_per_atom": 21, "cohesive_energy_eV_per_atom": 1.85, "band_gap_eV": 0.0, "states_at_fermi_level_per_eV_per_atom": 1.1, "unenhanced_sommerfeld_coefficient_mJ_per_K2_per_mol_of_atoms": 2.59, "density_g_per_cm3": 2.36, "volume_Å3_per_atom": 53.19, "magnetic_order": "antiferromagnetic", "kind_of_order_is_decided_in_this_method": true, "net_moment_μB_per_formula_unit": 0.0, "dimensions_of_bonding": 3, "is_polar": false, "nearest_neighbours_Å": {"Sr–Sr": 4.15, "Sr–Ca": 4.19}, "neighbours": {"Sr1": "8 Sr (2 at 4.20, 2 at 4.22 and 4 at 4.29 Å) and 4 Ca at 4.21 Å [cuboctahedron]", "Sr2": "9 Sr at 4.15 to 4.29 Å and 3 Ca (2 at 4.19 and 1 at 4.24 Å) [cuboctahedron]", "Ca": "10 Sr (4 at 4.19, 4 at 4.21 and 2 at 4.24 Å) and 2 Ca at 4.22 Å [cuboctahedron]"}, "lowest_mixture_of_other_formulas": [{"formula": "Sr2Ca", "space_group": "P-3m1", "share_of_atoms": 0.75, "formation_energy_eV_per_atom": -0.01, "structure_is_from": "our own calculations"}, {"formula": "Sr", "share_of_atoms": 0.25}], "energy_above_that_mixture_meV_per_atom": 21}, "structure": {"cell": {"a": 14.054, "b": 4.218, "c": 7.282, "beta": 99.65}, "sites": [["Sr", "2a", 0, 0, 0], ["Sr", "4i", 0.2467, 0, 0.7443], ["Ca", "2d", 0, 0.5, 0.5]], "relaxed_in": "r²SCAN", "before_relaxation": {"source": "a calculated one from the Alexandria database", "space_group": "C2/m", "cell": {"a": 13.854, "b": 4.201, "c": 7.192, "beta": 100.79}, "sites": [["Sr", "2a", 0, 0, 0], ["Sr", "4i", 0.2465, 0, 0.7449], ["Ca", "2d", 0, 0.5, 0.5]]}}, "notes_on_the_results": {"notes": ["Another structure of this formula, one from the Materials Project in space group Pm-3m, is level with the crystal, and has nearly the same volume.", "Only some starts reach its moments, and DFT often gives such a metal moments that the real one lacks, so this one's may not be real."]}, "run_times": {"relaxation_and_ground_state": ["The learned potential PET-MAD, first guess at the structure, which DFT may not use (4 atoms): 19 s on 4 vCPUs (AMD EPYC).", "r²SCAN single point, 9 runs (4 atoms): from 8 s (225 k-points, light settings) to 70 s (225 k-points, spin-polarised, light settings) on 4 vCPUs (Intel Xeon), summing to 6.3 min.", "r²SCAN single point, 3 runs (8 atoms, 120 k-points, spin-polarised, light settings): 17 to 23 s each on 16 vCPUs (Intel Xeon), summing to 62 s.", "r²SCAN relaxation, 5 runs: from 14 s (4 atoms, 1,024 k-points, 5 steps) to 4.1 min (4 atoms, 1,024 k-points, spin-polarised, 6 steps) on 16 vCPUs, summing to 10 min.", "r²SCAN single point with band energies (8 atoms, 512 k-points, bands at 183 k-points, spin-polarised): 1.7 min on 16 vCPUs (Intel Xeon).", "Together these used 3.8 vCPU-hours."]}}